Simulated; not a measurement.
{"formula": "KCeCoS3", "space_group": "Cmcm", "property": "band gap", "method": {"name": "HSE06, without phonons or spin–orbit coupling", "program": "dft", "known_error": "In our tests on 44 magnetic insulators of 3d metals, HSE06 missed the measured gap, mostly an edge of absorption, by 0.7 eV on average, and was usually too wide."}, "notes": ["Whether the gap is direct is judged in the zone of the magnetic cell, which is twice as large as the crystal's primitive cell and folds its bands.", "HSE06 can open a false gap in a magnetic chalcogenide, pnictide or intermetallic compound of V, Cr, Fe, Co or Ni that is really a metal, or make a real gap far too wide: in one of our tests three times the measured one.", "The remaining notes are on the crystal's structure and ground state.", "r²SCAN leaves the 4f electron of trivalent Ce at the Fermi level, which can make an insulator a metal. A partly filled 4f shell has several states in r²SCAN, and a calculation can end in one that is up to 0.1 eV per atom above the lowest.", "Without a U, r²SCAN can turn an insulating sulfide or selenide with moments into a metal, as r²SCAN did GaV₄S₈ in our tests, though most such metals had no gap in HSE06 either.", "r²SCAN can give a metal moments that are too large, or that the real one lacks, and can choose the wrong order."], "caution": "The crystal's structure or ground state is in some doubt; see the notes after the results.", "values": {"band_gap_eV": 1.2, "gap_type": "direct", "least_direct_gap_eV": 1.2}, "structure": {"cell": {"a": 4.04, "b": 13.997, "c": 10.697}, "sites": [["K", "4c", 0, 0.2589, 0.25], ["Ce", "4a", 0, 0, 0], ["Co", "4c", 0, 0.5331, 0.25], ["S", "4c", 0, 0.9388, 0.25], ["S", "8f", 0, 0.3751, 0.575]], "relaxed_in": "r²SCAN", "starting_structure": "a calculated one from the Alexandria database"}, "ground_state": {"method": "r²SCAN", "program": "dft", "energy_above_hull_meV_per_atom": 32, "band_gap_eV": 0.0, "magnetic_order": "antiferromagnetic", "kind_of_order_is_decided_in_this_method": false}, "notes_on_the_results": {"notes": ["The structure was relaxed as a metal's, since r²SCAN leaves it no gap.", "The remaining notes are on the crystal's structure and ground state.", "The magnetic order is undecided, since the lowest states are too close to rank with confidence."]}, "run_times": {"this_property": ["HSE06 single point with band energies (24 atoms, 24 k-points, bands at 5 k-points, spin-polarised): 58 min on 32 vCPUs (Intel Xeon)."]}}